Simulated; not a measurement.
{"formula": "Ag2InAlSe4", "space_group": "I-4", "property": "Pockels effect", "method": {"name": "r²SCAN perturbation theory for χ⁽²⁾, the Raman tensors and the Born charges, and r²SCAN+rVV10 finite displacements for the vibrations at Γ, in a clamped cell at 0 K and at low optical frequency", "program": "The DFT code, with our own scripts for combining those by Veithen, Gonze and Ghosez's formula", "known_error": "In our tests on three crystals whose gaps in r²SCAN are under 1.5 eV, CdSe's r was 0.9 times the measured one, GaAs's 1.4 times, and CuCl's had the wrong sign."}, "notes": ["r is in Voigt's notation, with x, y and z along a, b and c. Symmetry gives the entries that aren't listed, and all change sign in the inverted crystal.", "Each largest value is over all polarisations of the light and directions of the field. The field's sense, which isn't given, is the one that makes r positive, and its parts' signs follow that.", "A field E changes the refractive index n by −n³rE/2.", "The remaining notes are on the crystal's structure and ground state.", "r²SCAN+rVV10 puts Cu's and Ag's filled d levels too high, so such a compound's gap is typically 0.6 to 1.1 eV too narrow, and can close."], "values": {"largest_r_pm_per_V": 4.46, "largest_n3r_pm_per_V": 82.5, "largest_n3r_over_the_permittivity_along_the_field_pm_per_V": 8.58, "of_the_largest_r": {"light_polarised": "at θ = 53° from z and φ = −33° from x", "field": "at θ = 59° from z and φ = −34° from x", "electrons_part_pm_per_V": 3.12, "ions_part_pm_per_V": 1.34, "clamped_permittivity_along_the_field": 9.61, "vibrations_that_give_most": [{"frequency_cm-1": 128, "part_pm_per_V": 0.84, "kinetic_energy": "41% on Se, 41% on Ag and 12% on In"}, {"frequency_cm-1": 143, "part_pm_per_V": 0.41, "kinetic_energy": "53% on Se, 27% on Ag and 18% on In"}, {"frequency_cm-1": 74, "part_pm_per_V": 0.21, "kinetic_energy": "34% on Ag, 30% on In and 30% on Se"}]}, "r_pm_per_V": {"r41": -3.64, "r63": -3.31, "r51": 1.58, "r13": 1.48}, "electrons_parts_pm_per_V": {"r41": -2.27, "r63": -2.22, "r51": 1.61, "r13": 1.58}, "ions_parts_pm_per_V": {"r41": -1.37, "r63": -1.08, "r51": -0.03, "r13": -0.09}, "refractive_indices_for_light_polarised": {"across c": 2.654, "along c": 2.627}}, "structure": {"cell": {"a": 6.049, "c": 11.323}, "sites": [["Ag", "2a", 0, 0, 0], ["Ag", "2c", 0, 0.5, 0.25], ["In", "2b", 0, 0, 0.5], ["Al", "2d", 0, 0.5, 0.75], ["Se", "8g", 0.2292, 0.2652, 0.632]], "relaxed_in": "r²SCAN+rVV10", "starting_structure": "a calculated one from the Materials Project"}, "ground_state": {"method": "r²SCAN+rVV10", "program": "dft", "energy_above_hull_meV_per_atom": 1, "magnetic_order": "none"}, "notes_on_the_results": {"notes": ["The electrons' response keeps r²SCAN's own gap, which is about 1.1 eV on its k-mesh, though a mesh can miss the band edges. The cell is clamped, as above its acoustic resonances, so the part that a piezoelectric strain adds is left out.", "The product n³r is largest for about the same light and field as r.", "The ratio of n³r to the clamped permittivity along the field is largest for about the same light and field as r."]}, "run_times": {"this_property": ["r²SCAN DFPT Raman tensors and χ⁽²⁾ with their ground state (8 atoms, 4×4×4 k-mesh, 640-point k-mesh for the field's response in a reduced basis): 2.4 h on 16 vCPUs (Intel Xeon).", "r²SCAN+rVV10 finite-difference Γ-point phonons with their ground state (8 atoms, 5×5×5 k-mesh): 3.2 min on 16 vCPUs (AMD EPYC).", "r²SCAN DFPT permittivity and Born charges with their ground state (8 atoms, 5×5×5 k-mesh, 6×6×6 k-mesh for the field's response in a reduced basis): 99 s on 16 vCPUs (AMD EPYC).", "Together these used 39 vCPU-hours."]}}